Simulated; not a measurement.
{"formula": "Mg5NiAg", "space_group": "P4/mmm", "property": "electric field gradients and quadrupole couplings", "method": {"name": "r²SCAN", "program": "our DFT code", "known_error": "In our tests on 74 crystals, 83 quadrupole couplings of various elements lay typically 10% from the measured ones, and within 25% four times in five, though small ones can be far off."}, "notes": ["The gradients are for atoms at rest. Vzz is the tensor's principal value of largest size. A coupling is the size of eQVzz/h, for the isotope's tabulated quadrupole moment Q (Stone, IAEA, INDC(NDS)-0833, 2021). A site's number counts its element's sites in the structure's order.", "The gradient at Ni is less sure than the known error says. In our repeats of gradients over 0.3 × 10²¹ V/m² that passed our other checks, our DFT code's and VASP's sizes differed by over a quarter at 17 of 48 sites of Ni and 12 of 44 of Ir, against 4% of all others."], "caution": "Some of these results are doubtful; see the notes after them.", "values": {"sites": {"Mg1": {"Vzz_1e21_V_per_m2": -0.04}, "Mg2": {"Vzz_1e21_V_per_m2": 1.16, "asymmetry": 0.86, "Vzz_axis": "at right angles to c", "isotope": "25Mg", "quadrupole_coupling_size_MHz": 5.6, "highest_NQR_line_MHz": 1.52}, "Ni": {"Vzz_1e21_V_per_m2": 0.97, "asymmetry": 0.0, "isotope": "61Ni", "quadrupole_coupling_size_MHz": 3.78, "highest_NQR_line_MHz": 1.89}, "Ag": {"Vzz_1e21_V_per_m2": null}}}, "structure": {"cell": {"a": 4.388, "c": 7.008}, "sites": [["Mg", "1a", 0, 0, 0], ["Mg", "4i", 0, 0.5, 0.2936], ["Ni", "1b", 0, 0, 0.5], ["Ag", "1c", 0.5, 0.5, 0]], "relaxed_in": "r²SCAN", "starting_structure": "a calculated one from the Alexandria database"}, "ground_state": {"method": "r²SCAN", "program": "our DFT code", "energy_above_hull_meV_per_atom": 84, "magnetic_order": "none"}, "notes_on_the_results": {"notes": ["In 10²¹ V/m², Vzz comes out as +0.3 (asymmetry 0.00) at Ag. That isn't given as a value, since it changes much with the k-points.", "At Mg1, a coarser mesh of k-points changes the gradient by 20%.", "At Ni, a coarser mesh of k-points may change the gradient by up to a quarter, or by 0.04 × 10²¹ V/m² where it is small.", "At Mg1 the asymmetry comes out as 0.00, with Vzz along c, and 25Mg's coupling and highest NQR line as 0.187 and 0.056 MHz. Only Vzz is given as a value, and it shows only that the gradient is near zero, since in a metal so small a one may be mostly the k-mesh's noise.", "Where the asymmetry is near 1, Vzz's sign and axis say little."]}, "run_times": {"this_property": ["Our DFT code, r²SCAN single point with electric field gradients (7 atoms, 2,904 k-points): 8 s on 16 vCPUs (AMD EPYC).", "Our DFT code, r²SCAN single point with electric field gradients (7 atoms, 1,400 k-points): 21 s on 4 vCPUs (AMD EPYC).", "Together these used 3.5 vCPU-minutes."]}}